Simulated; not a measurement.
{"formula": "La5MgRe3O16", "space_group": "P-1", "property": "relaxed structure and formation energy", "method": {"name": "r²SCAN", "program": "dft", "known_error": "On oxides and halides in our tests, it missed measured formation enthalpies by 0.07 eV per atom and volumes by 1% on average. Its competing phases and elements may have used any of our builds. Put on one zero, their energies agreed within 0.13 meV per atom in nine of ten, but about one magnetic run in fifty ended in another state."}, "notes": ["A learned potential took the relaxation's first steps, and DFT finished it. No distortion of lower symmetry was looked for, except any that an order of spins or orbitals brings, so the crystal may be unstable against one.", "The values with spin–orbit coupling rest on a further run, with no atom moved and the spins started along c. All the others leave it out.", "The hull is built from a list of measured and predicted phases of these elements, in the same method. Most of those were relaxed by a learned potential and then loosely by DFT, which in a few left the potential's cell as it was.", "In our tests the cohesive energies of 22 transition metals missed by 0.4 eV per atom on average, and a compound carries its elements' errors in proportion.", "A label such as La1 counts that element's sites, in the structure's order.", "Our list of phases has no other structure of this formula, so none was compared.", "Its gap is called direct or indirect in the zone of the magnetic cell, which is twice as large as the crystal's primitive cell and folds its bands.", "The magnetic orders were compared without spin–orbit coupling, which is strong on Re, and can change which is lowest.", "r²SCAN can choose the wrong magnetic order, or give one to a crystal that really has none."], "caution": "Some of these results are doubtful; see the notes after them.", "values": {"formation_energy_eV_per_atom": -2.924, "energy_above_hull_meV_per_atom": 9, "cohesive_energy_eV_per_atom": 6.5, "band_gap_eV": 0.5, "gap_is_direct": true, "least_direct_gap_eV": 0.5, "density_g_per_cm3": 7.91, "volume_Å3_per_atom": 12.88, "magnetic_order": "antiferromagnetic", "kind_of_order_is_decided_in_this_method": true, "net_moment_μB_per_formula_unit": 0.0, "formation_energy_with_spin_orbit_eV_per_atom": -2.919, "band_gap_with_spin_orbit_eV": 0.49, "dimensions_of_bonding": 3, "is_polar": false, "nearest_neighbours_Å": {"Re–O": 1.9, "Mg–O": 2.06, "La–O": 2.4}, "neighbours": {"La1": "8 O (2 at 2.40, 2 at 2.56 and 4 at 2.57 Å) [LaO₈ cube; 2 more O at 3.31 Å]", "La2": "12 O at 2.42 to 3.24 Å [distorted LaO₁₂ cuboctahedron]", "La3": "11 O at 2.42 to 3.22 Å [1 more O at 3.31 Å]", "Mg": "6 O (2 at 2.06, 2 at 2.08 and 2 at 2.12 Å) [MgO₆ octahedron, angles 86 to 94°]", "Re1": "6 O (2 at 1.92, 2 at 1.96 and 2 at 2.03 Å) [ReO₆ octahedron]", "Re2": "6 O at 1.90 to 2.08 Å and 1 Re at 2.38 Å [ReO₆ octahedron, angles 80 to 107°]", "O1": "1 Re at 1.92 Å and 2 La at 2.45 and 2.51 Å", "O2": "1 Re at 1.96 Å, 1 Mg at 2.12 Å and 3 La (1 at 2.45, 1 at 2.88 and 1 at 2.90 Å)", "O3, O4 and O6": "1 Re at 1.90 to 1.95 Å and 3 La at 2.40 to 2.67 Å", "O5": "1 Re at 2.03 Å, 1 Mg at 2.06 Å and 4 La (2 at 2.55, 1 at 3.12 and 1 at 3.16 Å)", "O7": "2 Re at 1.96 and 2.04 Å (73° apart) and 3 La (1 at 2.57, 1 at 3.04 and 1 at 3.10 Å)", "O8": "1 Mg at 2.08 Å, 1 Re at 2.08 Å and 2 La at 2.42 and 2.46 Å"}, "shortest_distances_of_other_pairs_Å": {"La–Re": 3.41, "La–Mg": 3.43, "La–La": 3.87, "Mg–Re": 3.96}, "lowest_mixture_of_other_formulas": [{"formula": "La3Re2O10", "space_group": "C2/m", "share_of_atoms": 0.6, "formation_energy_eV_per_atom": -2.855, "structure_is_from": "the Materials Project"}, {"formula": "La2ReO5", "space_group": "I4/m", "share_of_atoms": 0.32, "formation_energy_eV_per_atom": -3.068, "structure_is_from": "the Materials Project"}, {"formula": "MgO", "space_group": "Fm-3m", "share_of_atoms": 0.08, "formation_energy_eV_per_atom": -2.973, "structure_is_from": "the Materials Project"}], "energy_above_that_mixture_meV_per_atom": 9}, "measured": ["Measured at an unlisted temperature: a = 5.631 Å, b = 5.635 Å, c = 10.168 Å, α = 93.57°, β = 93.30° and γ = 90.43° (Chi et al., Journal of Solid State Chemistry 170, 165, 2003; COD 1531148). The relaxed volume is 0.2% larger. In the measured cell, the relaxed fractional coordinates put every atom within 0.05 Å of its measured place.", "Measured: volume 12.86 Å³/atom (diffraction)."], "structure": {"cell": {"a": 5.637, "b": 5.638, "c": 10.17, "alpha": 93.47, "beta": 93.28, "gamma": 90.87}, "sites": [["La", "1a", 0, 0, 0], ["La", "2i", 0.0325, 0.5066, 0.7036], ["La", "2i", 0.4857, 0.9738, 0.3036], ["Mg", "1h", 0.5, 0.5, 0.5], ["Re", "1b", 0, 0, 0.5], ["Re", "2i", 0.4447, 0.4439, 0.105], ["O", "2i", 0.0726, 0.0742, 0.6847], ["O", "2i", 0.1917, 0.28, 0.4639], ["O", "2i", 0.2249, 0.2207, 0.1749], ["O", "2i", 0.2289, 0.6956, 0.1341], ["O", "2i", 0.2961, 0.8002, 0.499], ["O", "2i", 0.2975, 0.7647, 0.8655], ["O", "2i", 0.3099, 0.3051, 0.935], ["O", "2i", 0.4581, 0.4577, 0.6987]], "relaxed_in": "r²SCAN", "before_relaxation": {"source": "a measured one from the Crystallography Open Database", "space_group": "P-1", "cell": {"a": 5.631, "b": 5.635, "c": 10.168, "alpha": 93.57, "beta": 93.3, "gamma": 90.43}, "sites": [["La", "1a", 0, 0, 0], ["La", "2i", 0.033, 0.507, 0.702], ["La", "2i", 0.482, 0.974, 0.3027], ["Mg", "1h", 0.5, 0.5, 0.5], ["Re", "1b", 0, 0, 0.5], ["Re", "2i", 0.4424, 0.4444, 0.1064], ["O", "2i", 0.066, 0.078, 0.6845], ["O", "2i", 0.1966, 0.2774, 0.4654], ["O", "2i", 0.2197, 0.2217, 0.177], ["O", "2i", 0.225, 0.697, 0.131], ["O", "2i", 0.295, 0.801, 0.501], ["O", "2i", 0.303, 0.771, 0.865], ["O", "2i", 0.3135, 0.3015, 0.9347], ["O", "2i", 0.4587, 0.4627, 0.6977]]}}, "notes_on_the_results": {"notes": ["Through its 8 O, La1 shares edges with 8 La and 2 Re, and corners with 6 Re. Through its 12 O, La2 shares faces with 5 La, 2 Mg and 4 Re, edges with 2 La, and corners with 7 La and 1 Re. Through its 11 O, La3 shares faces with 4 La, 1 Mg and 3 Re, edges with 3 La, 1 Mg and 1 Re, and corners with 7 La and 1 Re. Through its 6 O, Mg shares faces with 6 La, edges with 2 La, and corners with 6 Re. Through its 6 O, Re1 shares faces with 6 La, edges with 2 La, and corners with 4 Mg. Through its 6 O, Re2 shares faces with 4 La, edges with 1 La and 1 Re, and corners with 5 La and 1 Mg.", "The formation energy is relative to double hcp La, hcp Mg, hcp Re and O₂ molecules.", "Without a U, the gap in r²SCAN of a compound with moments on an open d shell can be several times too narrow."]}, "run_times": {"relaxation_and_ground_state": ["The learned potential PET-MAD, first guess at the structure, which DFT may not use (25 atoms): 12 s on 4 vCPUs (AMD EPYC).", "r²SCAN single point, 13 runs: from 8 s (25 atoms, 60 k-points, light settings) to 81 s (50 atoms, 64 k-points, spin-polarised) on 16 vCPUs (AMD EPYC), summing to 6.7 min.", "r²SCAN relaxation (25 atoms, 128 k-points, spin-polarised, 13 steps): 3.0 min on 16 vCPUs (AMD EPYC).", "r²SCAN single point with band energies, 3 runs (50 atoms, spin-polarised): from 60 s (30 k-points, bands at 12 k-points) to 4.4 min (64 k-points, bands at 154 k-points) on 16 vCPUs (AMD EPYC), summing to 6.9 min.", "r²SCAN+SOC single point with band energies (50 atoms, 30 k-points, bands at 12 k-points): 21 min on 16 vCPUs (AMD EPYC).", "r²SCAN single point, 3 runs (25 atoms, 128 k-points): from 20 s to 35 s (spin-polarised) on 16 vCPUs (AMD EPYC), summing to 77 s.", "r²SCAN relaxation, 2 runs (25 atoms): 27 s (60 k-points, 9 steps) and 39 s (120 k-points, 6 steps) on 16 vCPUs (AMD EPYC).", "Together these used 11 vCPU-hours."]}}